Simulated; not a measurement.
{"formula": "HfNi", "space_group": "Cmcm", "property": "phonon-limited electrical resistivity", "method": {"name": "Harmonic phonons and their coupling to the electrons by linear response in PBEsol, with spin–orbit coupling, and then the Boltzmann equation, whose result our own script scales to the converged plasma energy", "program": "dft", "known_error": "In our tests on 16 heavy metals it gave 0.6 to 1.3 times the measured resistivities, and typically 0.85 times."}, "notes": ["The mesh of phonons stands for a supercell 14 Å wide. The electrons' smearing of 0.4 eV, with which the phonons were calculated, can hide a weak charge-density wave. For the sums over the Fermi surface, the phonons and their coupling were interpolated onto a much denser mesh.", "The resistivity that is given without an axis is the inverse of the conductivity's mean over directions, the mean free path is a mean too, and the plasma energy a root mean square.", "In our tests on 19 superconductors, which were without spin–orbit coupling, λ in PBEsol missed the value inferred from experiment by a factor of 1.4 on average.", "It's in PBEsol since we don't run r²SCAN's linear response with spin–orbit coupling."], "caution": "Some of these results are doubtful; see the notes after them.", "values": {"resistivity_300K_microohm_cm": 31, "resistivity_by_axis_300K_microohm_cm": {"a": 27, "b": 33, "c": 34}, "resistivity_rise_300K_percent_per_K": 0.35, "resistivity_77K_microohm_cm": 5.9, "resistivity_of_8nm_wire_along_best_of_three_axes_300K_microohm_cm": 37, "current_weighted_mean_free_path_300K_nm": 5.2, "drude_lifetime_300K_fs": 11, "electronic_thermal_conductivity_by_wiedemann_franz_300K_W_per_m_K": 24, "plasma_energy_eV": 3.8, "plasma_energy_by_axis_eV": {"a": 4.2, "b": 3.7, "c": 3.4}, "root_mean_square_fermi_speed_1e6_m_per_s": 0.38, "states_of_both_spins_at_fermi_level_per_eV_per_atom": 0.58, "electron_phonon_coupling_lambda": 0.38, "transport_electron_phonon_coupling": 0.37, "phonon_energy_below_which_half_of_the_transport_coupling_lies_meV": 12, "phonon_energy_below_which_half_of_the_resistivity_at_77K_lies_meV": 9.6}, "structure": {"cell": {"a": 3.214, "b": 9.832, "c": 4.046}, "sites": [["Hf", "4c", 0, 0.1395, 0.25], ["Ni", "4c", 0, 0.4163, 0.25]], "relaxed_in": "r²SCAN", "starting_structure": "a calculated one from the Materials Project"}, "ground_state": {"method": "r²SCAN", "program": "dft", "energy_above_hull_meV_per_atom": 0, "magnetic_order": "none"}, "notes_on_the_results": {"notes": ["The values aren't for the structure given, but for the one to which it relaxes again in PBEsol without spin–orbit coupling, where its volume is 1.7% smaller.", "In μΩ cm, the resistivity is 1207 times the transport coupling, λ_tr, over the square of the plasma energy in eV, times 0.97 for how fully 300 K excites the phonons, and times 1.00 for the rest: the current favours the states that scatter least, and the bands change within kT of the Fermi level. The rise with temperature and the value at 77 K are by Ziman's formula, which at 77 K lay 10 to 80% above the full Boltzmann equation in our tests.", "The wire is a square one along a, the best of three directions at right angles, whose walls scatter every electron diffusely. Wires in other directions may differ: in our two tests on cubic metals, they gave up to 7% more in NiAl, and about twice as much in ReO₃.", "The mean free path isn't scaled to the converged plasma energy, and its convergence with the mesh for the Fermi surface wasn't checked. With an eighth of the points on the mesh for the Fermi surface, the resistivity comes out within 1%, and the wire's differs by 1%. The full mesh's density of states is within 3% of the converged one. There were 2 runs, in which the phonons' mesh, the k-points and the Fermi surface's mesh stood for supercells of the following widths. At 12, 36 and 97 Å, the softest phonons depended much on their interpolation, and λ was 0.38. The run at 14, 27 and 110 Å gave this result. At q = (0, 0, 0.5) and q = (0, 1, 0.5) in the reciprocal axes of the cell that is given, where a distortion would double the primitive cell, the phonons are merely interpolated, so an instability there could be missed."]}, "run_times": {"this_property": ["PBEsol single point (4 atoms, 144 k-points): 4 s on 4 vCPUs (AMD EPYC).", "PBEsol relaxation (4 atoms, 576 k-points, 5 steps): 13 s on 4 vCPUs (AMD EPYC).", "PBEsol relaxation (4 atoms, 3,300 k-points, 6 steps): 17 s on 16 vCPUs (AMD EPYC).", "PBEsol+SOC DFPT electron–phonon coupling with its ground state, Boltzmann resistivity and Eliashberg equations, 2 runs (4 atoms, 36-point q-mesh, 18,432-point fine k- and q-mesh): 31 min (288 k-points) and 39 min (972 k-points) on 60 vCPUs (Intel Xeon).", "Together these used 70 vCPU-hours."]}}